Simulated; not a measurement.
{"formula": "FeSi2", "space_group": "Cmce", "property": "spin–orbit splittings at the band edges", "method": {"name": "r²SCAN with spin–orbit coupling", "program": "dft", "known_error": "In our tests on 11 semiconductors with no atom heavier than tellurium, r²SCAN's split-off energies were typically 5% under the measured ones (in Carrier and Wei, arXiv:cond-mat/0403409), while its gaps are usually too narrow, and its spin splittings have had only one test against measurement (Sakano et al., arXiv:1205.3005)."}, "notes": ["The bands, and so the gap, were made self-consistent with spin–orbit coupling, with no atom moved.", "The crystal has an inversion, which with time reversal keeps every level twofold, so no band's spins are split.", "Coordinates of k are in the reciprocal axes of the conventional cell.", "The remaining notes are on the crystal's structure and ground state.", "In an intermetallic compound, boride, carbide or silicide of a transition metal, the gap in r²SCAN can be too wide as well as too narrow."], "structure": {"cell": {"a": 9.814, "b": 7.704, "c": 7.755}, "sites": [["Fe", "8d", 0.2168, 0, 0], ["Fe", "8f", 0, 0.1932, 0.1878], ["Si", "16g", 0.1267, 0.0444, 0.727], ["Si", "16g", 0.1282, 0.2265, 0.4506]], "relaxed_in": "r²SCAN", "starting_structure": "a measured one from the Crystallography Open Database"}, "values": {"r²SCAN_gap_without_the_coupling_eV": 0.95, "r²SCAN_gap_with_the_coupling_eV": 0.95, "valence_top_at": "zone-boundary point k = (1, 0, 0)", "conduction_bottom_at": "near k = (0.25, 0, 0.34)", "valence_spin_splitting_meV": 0, "valence_spin_splitting_coefficient_α_eV_Å": 0, "conduction_spin_splitting_meV": 0, "conduction_spin_splitting_coefficient_α_eV_Å": 0}, "measured": ["The measured band gap is about 0.814 eV, an indirect gap, less the exciton binding energy, at 4 K, by optical absorption, on a single crystal, taken here to be of the form with space group Cmce (Udono et al., arXiv:cond-mat/0405482, 2004).", "A measured gap includes the effects of vibrations and of spin–orbit coupling, which usually narrow it, and an optical one is lower again by the exciton's binding. Where the gap is indirect, a value that isn't said to be direct or indirect may be the lowest direct gap.", "Measured: band gap 0.88 eV (thermal gap extrapolated to 0 K, intrinsic resistivity).", "Measured: band gap 0.87 eV (direct, optical absorption)."], "ground_state": {"method": "r²SCAN", "program": "dft", "energy_above_hull_meV_per_atom": 0, "magnetic_order": "none"}, "notes_on_the_results": {"notes": ["Without the coupling, neither edge is a threefold level that lies clear of the other bands, so no split-off energy is given."]}, "run_times": {"this_property": ["r²SCAN+SOC single point with band energies (24 atoms, 60 k-points, with a search for the band edges): 6.5 min on 16 vCPUs (AMD EPYC)."]}}